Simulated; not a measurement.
{"formula": "SrCaCu4Ge2", "space_group": "P-6m2", "property": "electric field gradients and quadrupole couplings", "method": {"name": "r²SCAN", "program": "dft", "known_error": "In our tests on 74 crystals, 83 quadrupole couplings of various elements lay typically 10% from the measured ones, and within 25% four times in five, though small ones can be far off."}, "notes": ["The gradients are for atoms at rest. Vzz is the tensor's principal value of largest size. A coupling is the size of eQVzz/h, for the isotope's tabulated quadrupole moment Q (Stone, IAEA, INDC(NDS)-0833, 2021). A site's number counts its element's sites in the structure's order."], "caution": "Some of these results are doubtful; see the notes after them.", "values": {"sites": {"Sr": {"Vzz_1e21_V_per_m2": -5.08, "asymmetry": 0.0, "isotope": "87Sr", "quadrupole_coupling_size_MHz": 37.5, "highest_NQR_line_MHz": 6.25}, "Ca": {"Vzz_1e21_V_per_m2": -1.9, "asymmetry": 0.0, "isotope": "43Ca", "quadrupole_coupling_size_MHz": 1.88, "highest_NQR_line_MHz": 0.402}, "Cu1": {"Vzz_1e21_V_per_m2": 5.02, "asymmetry": 0.0, "Vzz_axis": "along c", "isotope": "63Cu", "quadrupole_coupling_size_MHz": 26.7, "highest_NQR_line_MHz": 13.3}, "Cu2": {"Vzz_1e21_V_per_m2": 5.68, "asymmetry": 0.0, "Vzz_axis": "along c", "isotope": "63Cu", "quadrupole_coupling_size_MHz": 30.2, "highest_NQR_line_MHz": 15.1}, "Ge": {"Vzz_1e21_V_per_m2": 3.87, "asymmetry": 0.0, "isotope": "73Ge", "quadrupole_coupling_size_MHz": 18.3, "highest_NQR_line_MHz": 3.05}}}, "structure": {"cell": {"a": 4.182, "c": 10.226}, "sites": [["Sr", "1a", 0, 0, 0], ["Ca", "1d", "1/3", "2/3", 0.5], ["Cu", "2g", 0, 0, 0.3045], ["Cu", "2h", "1/3", "2/3", 0.2191], ["Ge", "2i", "2/3", "1/3", 0.2537]], "relaxed_in": "r²SCAN", "starting_structure": "a calculated one from the Open Quantum Materials Database"}, "ground_state": {"method": "r²SCAN", "program": "dft", "energy_above_hull_meV_per_atom": 76, "magnetic_order": "none"}, "notes_on_the_results": {"notes": ["By Löwdin's projections, Cu1's d orbitals hold 9.75 electrons, and dxy + dx²−y² − (dxz + dyz)/2 − dz² is −0.05, with z along the axis of Vzz; Cu2's d orbitals hold 9.74 electrons, and dxy + dx²−y² − (dxz + dyz)/2 − dz² is −0.05, with z along the axis of Vzz. These counts move charge from anions to cations, so they compare only between sites with like neighbours, and to about 0.03 electron. A positive imbalance makes Vzz more positive, but uneven p orbitals, which aren't counted, often outweigh it.", "At Sr, Ca and Ge, a coarser mesh of k-points may change the gradient by up to a quarter, or by 0.04 × 10²¹ V/m² where it is small."]}, "run_times": {"this_property": ["r²SCAN single point with electric field gradients (8 atoms, 3,200 k-points): 24 s on 16 vCPUs (AMD EPYC).", "r²SCAN single point with electric field gradients (8 atoms, 1,575 k-points): 45 s on 4 vCPUs (AMD EPYC).", "r²SCAN single point (8 atoms, 720 k-points): 34 s on 4 vCPUs (AMD EPYC).", "Together these used 12 vCPU-minutes."]}}